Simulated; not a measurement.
{"formula": "CaVNiP2", "space_group": "I-4m2", "property": "orbital make-up of the electronic states", "method": {"name": "r²SCAN, with Löwdin's projections of the states", "program": "our DFT code", "known_error": "In our tests on 61 crystals, our DFT code and VASP agreed within 0.05 eV on a centre and 1 point on a share nine times in ten, but another choice of orbitals often changes a share by 10 to 60% of itself, and typically moves a centre by 0.1 eV, or by 0.3 for an early metal's d and 0.7 for a metal's p."}, "notes": ["Our DFT code projects the states on free atoms' orbitals, made orthogonal by Löwdin's method, and our own script averages over energy, so counts and shares are approximate.", "A shell's centre is the mean energy of the middle 80% of its filled states, over all its element's atoms, and its marks are the means around their 10% and 90% points. Its count includes its share of the bonds, so a formally empty shell has one too.", "Energies are from the Fermi level, and states are counted down to −12 eV, or −17 for V 3d and P 3p. A shell may have gaps between its marks, so its centre is a mean and needn't be a level. Weight in a distant band can pull a mark far out, and the centre too.", "Densities of states are of both spins, and are converged to about 5%, except beside narrow peaks and in dips. Those at the Fermi level are averaged over about 0.1 eV, so beside a steep edge they take in its tail.", "The rest of the states lies in shells that aren't named, such as most elements' outer s, or in no orbital, as between the atoms. Most metals' empty p shells aren't projected on, so their neighbours' counts and shares take in part of that weight.", "The empty d shell of Ca is projected on for the shares, and not for the counts.", "The d shell of Ca is wide enough to take in part of the neighbours' states, so its weight at the Fermi level can be too high.", "The remaining notes are on the crystal's structure and ground state.", "r²SCAN can give a metal moments that are too large, or that the real one lacks, and can choose the wrong order."], "caution": "The crystal's structure or ground state is in some doubt; see the notes after the results.", "values": {"filled_shells": {"V 3d": {"electrons_per_atom": 4.1, "centre_eV": -2.15, "lower_mark_eV": -5.6, "upper_mark_eV": -0.3}, "Ni 3d": {"electrons_per_atom": 8.9, "centre_eV": -2.24, "lower_mark_eV": -4.2, "upper_mark_eV": -0.8}, "P 3p": {"electrons_per_atom": 4.1, "centre_eV": -4.03, "lower_mark_eV": -5.7, "upper_mark_eV": -1.6}}, "states_at_the_fermi_level_per_eV_per_atom": 0.31, "mean_states_per_eV_per_atom_in_ranges_from_the_fermi_level": {"−1.5 to 0 eV": 0.68, "−0.3 to 0 eV": 0.44, "0 to 0.3 eV": 0.27, "0 to 1.5 eV": 0.59}, "shares_at_the_fermi_level_percent": {"V 3d": 50, "Ni 3d": 19, "P 3p": 15, "Ca 3d": 7, "the rest": 8}, "states_at_the_fermi_level_per_eV_per_atom_of_its_element": {"Ca 3d": 0.12, "V 3d": 0.78, "Ni 3d": 0.29, "P 3p": 0.12}}, "structure": {"cell": {"a": 3.841, "c": 11.228}, "sites": [["Ca", "2a", 0, 0, 0], ["V", "2c", 0, 0.5, 0.25], ["Ni", "2d", 0, 0.5, 0.75], ["P", "4e", 0, 0, 0.3619]], "relaxed_in": "r²SCAN", "starting_structure": "a calculated one from the Alexandria database"}, "ground_state": {"method": "r²SCAN", "program": "our DFT code", "energy_above_hull_meV_per_atom": 41, "magnetic_order": "ferromagnetic", "kind_of_order_is_decided_in_this_method": false}, "notes_on_the_results": {"notes": ["Within 1.5 eV of the Fermi level the density of states, per eV and atom and averaged over about 0.1 eV, is highest (1.02) at −0.85 eV. It stays above half of that from −2.78 to −0.23 eV, which reaches beyond those 1.5 eV. Within 1.5 eV of the Fermi level it is lowest (0.26) at +0.15 eV.", "The remaining notes are on the crystal's structure and ground state.", "The magnetic order is undecided, since the lowest states are too close to rank with confidence."]}, "run_times": {"this_property": ["Our DFT code, r²SCAN single point with density of states, 2 runs (5 atoms, 10×10×10 k-mesh, 18×18×18 k-mesh for the density of states, spin-polarised): 44 to 47 s each on 16 vCPUs (AMD EPYC).", "Of these, the runs added for the analysis of the shells (methods run: r²SCAN) used 13 vCPU-minutes.", "Of these, the runs added for the analysis of the Fermi level (methods run: r²SCAN) used 12 vCPU-minutes.", "A calculation may also rest on runs that weren't added for it."]}}